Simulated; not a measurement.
{"formula": "NaFeIO6", "space_group": "P312", "property": "Bader charges", "method": {"name": "r²SCAN, with Bader's analysis of the density", "program": "our DFT code", "known_error": "In our tests on over 100 crystals, our DFT code's and VASP's mean charges of an element differed by 0.01 e in the median, and by about 0.3 e at most, in perchlorates, where our DFT code's match a calculation with all the electrons."}, "notes": ["A Bader charge is not an oxidation state: in a salt it's usually smaller, and in an alloy it also counts how the atoms share the space.", "Our own script averages the atoms' charges, and gives any maximum of the density on a bond between two like atoms of a non-metal or metalloid to those atoms.", "The values leave out spin–orbit coupling.", "The remaining notes are on the crystal's structure and ground state.", "r²SCAN can choose the wrong magnetic order, or give one to a crystal that really has none."], "caution": "Some of these results are doubtful; see the notes after them.", "values": {"mean_charges_e": null}, "structure": {"cell": {"a": 5.023, "c": 5.152}, "sites": [["Na", "1a", 0, 0, 0], ["Fe", "1d", "1/3", "2/3", 0.5], ["I", "1f", "2/3", "1/3", 0.5], ["O", "6l", 0.3791, 0.0021, 0.7055]], "relaxed_in": "r²SCAN", "starting_structure": "a calculated one, made by putting other elements into a structure from the Materials Project or the Crystallography Open Database and relaxing it with the learned potential PET-OMat"}, "ground_state": {"method": "r²SCAN", "program": "our DFT code", "energy_above_hull_meV_per_atom": 29, "magnetic_order": "antiferromagnetic"}, "notes_on_the_results": {"notes": ["A run for this analysis departs from the ground state's: a moment differs by 1.41 μB. So one of the two isn't converged, or they are in different states. For that reason its figures, which follow, don't count as the crystal's values.", "Bader charges, in e, as each element's mean: Na +0.91, Fe +1.81, I +3.57 and O −1.05.", "The atoms' regions have mean volumes, in Å³, of: Na 8.7, Fe 7.0, I 8.7 and O 14.7.", "The remaining notes are on the crystal's structure and ground state.", "In its magnetic order, a distortion strains the crystal by up to 1.0% and shifts atoms by up to 0.07 Å, which is averaged out in the structure that is given.", "The ground state's band edges weren't searched for again with spin–orbit coupling, so its gap with that may be too wide.", "Without a U, the gap in r²SCAN of a compound with moments on an open d shell can be several times too narrow."]}, "run_times": {"this_property": ["Our DFT code, r²SCAN single point with Bader charges (36 atoms, 360 k-points, spin-polarised): 15 min on 16 vCPUs (Intel Xeon)."]}}